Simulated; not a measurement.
{"material": "amorphous SiO₂/largely crystalline HfO₂ with an oxide layer of 75% Na and 25% Tb", "family": "dipole layers between amorphous silica and largely crystalline hafnia", "design": {"dopant": "Na", "codopant": "Tb", "share": 25}, "added_cations_1e14_per_cm2": {"Na": 5.44, "Tb": 1.81}, "method": "Learned potentials made this structure. NEP89 quenched the two films, and PET-MAD relaxed them, and then, with every mass set to 25 u, melted the middle of the stack at 5000 K, held it at 3200 K for 4.5 ps, cooled it to 1400 K in 9 ps and then to 100 K, and relaxed it. r²SCAN in our DFT code at 500 eV (PAW, Γ point, dipole correction) then relaxed it for up to 12 steps, towards 0.12 eV/Å. Atoms tagged 0 stayed where the potentials put them, and those tagged 2 moved as one body. The undoped stacks' and crystalline oxides' values were calculated beforehand in our DFT code, with the same PAW files. A threshold shift is the vacuum step of a blank, which is the same stack with a layer of HfO₂, less this stack's. The learned potential is poor for open 4f shells, so it melted Y in place of Tb, and only the DFT relaxation tells the two apart. There Tb is trivalent, with its 4f electrons held in the core, so their levels are left out of the gap.", "check_against_measurements": "This method missed its check: for six elements, differences between mean shifts were 0.32 V off, where 0.25 was allowed and predicting no change gives 0.44. That supports a large change's direction, and not its size. The other quantities are unchecked. No measured shift was compared for Na. No measured shift was compared for Tb.", "limits": "There is no silicon channel, gate metal or fixed charge, and the layer was put at the interface by hand. The potentials have no explicit long-range electrostatics. PET-MAD's energies favour large dipoles more than r²SCAN's do, so it probably exaggerates differences between layers. The slab's free faces can set its gap. The melt's height is fixed by an assumed volume for each oxide, which the added thickness mostly repeats.", "note": "This is one small glass. Its step scatters from glass to glass by 0.6 to 1.2 V, depending on the layer, so only the mean of many is a prediction. A state's shares are as our DFT code divides it among the atoms, and another division would give other shares.", "caution": "Some of these results are doubtful; see the notes after them.", "zero_of_the_shifts": "The blank only adds HfO₂ to HfO₂, which should shift nothing, yet its vacuum step lies 0.26 ± 0.05 V from that of the stack with no layer, for an unknown cause. So the zero of these shifts is unsure by about that much, and those from the blank were mostly more negative than the measured ones.", "threshold_shift_of_all_cells_V": {"mean": -1.317, "standard_error": 0.083, "cells": 126, "mean_from_the_stack_with_no_layer": -1.059}, "r2SCAN": {"vacuum_step_hafnia_less_silica_eV": 0.427, "slab_gap_eV": 3.646, "highest_filled_state_shares": {"Si": 0.0, "O": 0.95, "Hf": 0.05, "Na": 0.0, "Tb": 0.0}, "lowest_empty_state_shares": {"Si": 0.16, "O": 0.63, "Hf": 0.02, "Na": 0.17, "Tb": 0.02}, "threshold_shift_V": -1.389, "largest_force_left_eV_per_angstrom": 0.1, "dopants": {"Na": {"effective_coordination_number": 3.7, "oxygen_bond_angstrom": 2.334, "share_of_its_oxygens_on_Si": 0.77, "share_of_its_oxygens_on_Hf": 0.45}, "Tb": {"effective_coordination_number": 4.31, "oxygen_bond_angstrom": 2.216, "share_of_its_oxygens_on_Si": 0.38, "share_of_its_oxygens_on_Hf": 0.75}}, "Si_O_Si_bridges": 42, "oxygens_on_one_Si": 12, "O_O_bonds": 0}, "structure_from_the_learned_potentials": {"cell_angstrom": [10.5, 10.5, 28.0], "elements": "Si O Si O O Si Si O Si O O O O Si O Si O O O O Si O Si O O Si Si Si O O O O Si O O Si O O O Si O O O Si O Si O O O O O O O Si Si O O O O O O O Si Si Si O Si O O Si O O Hf Hf Hf Hf Hf O O O Hf Hf O Hf Hf O O O O O O Hf O O O O O O Hf Hf O Hf O O O O O O Hf O O O Hf O Hf O Hf Hf O O O O O Hf O Hf O O O O O Hf Hf O Hf Hf O O O O O O O O Na Tb Na Na Na O O Na O Tb O Na O O", "tags": "11110010100100000000010111100001010100101010001010110011000111111111001122212222211122112112121211111212111212122212112122121212122112212111212211111111111111", "positions_angstrom": [[7.602, 4.969, 8.786], [6.373, 3.626, 14.931], [3.22, 0.952, 10.689], [8.705, 9.655, 12.366], [0.617, 8.298, 5.573], [5.634, 7.336, 8.254], [7.05, 4.723, 11.551], [6.863, 6.361, 8.703], [9.991, 8.9, 11.741], [8.092, 10.269, 7.649], [0.619, 5.64, 5.709], [5.044, 8.048, 9.568], [3.835, 1.949, 5.083], [0.667, 4.243, 6.539], [4.625, 6.351, 7.428], [8.202, 0.136, 6.055], [4.425, 3.103, 7.324], [7.179, 9.641, 5.243], [0.771, 4.534, 8.137], [8.822, 2.155, 8.284], [4.677, 1.736, 8.163], [6.836, 4.204, 10.002], [8.435, 2.931, 6.917], [2.379, 8.589, 9.684], [6.403, 3.505, 12.356], [5.28, 7.033, 12.775], [3.49, 1.877, 13.739], [1.352, 7.004, 6.169], [7.817, 1.752, 5.932], [5.42, 7.312, 5.081], [9.778, 3.491, 6.217], [10.412, 9.379, 10.208], [3.579, 0.453, 5.726], [10.289, 1.202, 14.15], [2.006, 3.444, 6.106], [3.791, 8.526, 10.495], [9.753, 10.49, 5.575], [1.272, 7.04, 7.802], [3.969, 7.564, 11.816], [5.799, 8.831, 5.648], [2.644, 0.94, 14.791], [2.869, 7.014, 5.62], [4.114, 10.086, 10.896], [7.788, 0.97, 8.698], [6.238, 1.427, 8.487], [0.658, 9.84, 6.071], [9.041, 5.492, 9.262], [2.009, 0.063, 5.516], [0.662, 5.838, 10.435], [0.725, 9.852, 7.68], [7.921, 0.591, 10.199], [9.4, 7.376, 11.45], [3.978, 0.544, 7.304], [3.627, 3.347, 5.929], [9.574, 5.942, 10.743], [1.842, 0.587, 9.89], [5.976, 8.555, 7.241], [4.214, 4.76, 5.33], [7.401, 4.099, 7.44], [3.325, 3.451, 14.127], [0.755, 9.136, 12.736], [3.997, 1.962, 9.645], [8.935, 1.764, 14.812], [1.486, 5.79, 8.939], [6.383, 2.602, 13.697], [6.227, 6.097, 11.76], [1.191, 9.7, 9.277], [8.678, 4.937, 11.725], [4.566, 9.791, 5.165], [4.319, 6.324, 5.825], [3.004, 1.63, 12.149], [2.936, 5.61, 9.504], [6.832, 4.411, 21.387], [9.42, 2.657, 22.485], [4.17, 9.66, 22.478], [7.799, 4.191, 16.75], [9.422, 9.657, 22.483], [8.273, 0.911, 22.911], [5.423, 6.158, 20.902], [2.702, 6.16, 21.098], [1.586, 4.41, 21.389], [2.55, 7.706, 17.29], [4.077, 4.563, 18.947], [0.067, 2.699, 18.809], [9.419, 6.156, 22.485], [5.464, 4.413, 22.862], [6.551, 7.84, 19.269], [8.524, 6.01, 16.594], [0.213, 7.912, 22.851], [1.33, 8.286, 18.847], [6.833, 2.381, 17.394], [1.586, 7.911, 21.382], [6.137, 8.303, 13.236], [8.272, 4.41, 22.913], [1.362, 2.846, 17.17], [0.213, 4.406, 22.859], [9.541, 8.858, 14.923], [3.922, 3.076, 16.859], [7.731, 0.432, 17.743], [2.682, 1.091, 17.224], [4.159, 1.102, 18.632], [6.835, 7.905, 21.383], [5.935, 5.238, 16.89], [2.699, 2.662, 21.101], [8.28, 0.65, 15.773], [1.305, 4.257, 19.36], [3.395, 5.882, 16.455], [0.175, 2.652, 20.903], [5.321, 2.79, 18.687], [7.954, 6.156, 21.091], [1.55, 8.234, 15.596], [5.42, 2.668, 20.902], [6.836, 0.91, 21.383], [2.699, 9.661, 21.09], [0.192, 9.938, 18.689], [5.462, 0.912, 22.85], [4.594, 4.67, 15.422], [5.065, 9.554, 18.669], [8.273, 7.903, 22.911], [0.885, 0.05, 16.779], [7.948, 2.662, 21.097], [3.023, 7.914, 22.908], [6.528, 0.743, 19.32], [4.17, 2.662, 22.488], [6.677, 4.432, 19.276], [1.584, 0.91, 21.384], [9.083, 9.138, 17.834], [3.022, 0.909, 22.909], [9.361, 1.053, 18.832], [0.172, 9.661, 20.898], [5.463, 7.911, 22.854], [0.803, 9.85, 14.694], [5.552, 6.123, 18.783], [3.022, 4.414, 22.919], [4.171, 6.161, 22.487], [2.434, 4.532, 17.754], [5.422, 9.656, 20.895], [6.278, 9.69, 17.137], [3.399, 9.656, 17.29], [4.136, 7.597, 18.559], [0.178, 6.156, 20.904], [1.515, 1.014, 19.138], [0.213, 0.905, 22.857], [7.946, 9.658, 21.101], [2.62, 5.663, 11.777], [9.956, 7.48, 16.579], [9.401, 5.838, 19.15], [9.2, 1.341, 11.728], [4.614, 4.406, 9.225], [4.694, 6.032, 13.883], [5.127, 1.565, 13.715], [6.831, 9.392, 10.994], [9.083, 3.24, 15.386], [7.645, 9.528, 14.245], [7.747, 1.688, 13.606], [0.974, 3.093, 14.957], [9.158, 3.843, 18.167], [1.123, 6.129, 17.411]]}, "structure_after_r2SCAN": {"cell_angstrom": [10.5, 10.5, 28.0], "elements": "Si O Si O O Si Si O Si O O O O Si O Si O O O O Si O Si O O Si Si Si O O O O Si O O Si O O O Si O O O Si O Si O O O O O O O Si Si O O O O O O O Si Si Si O Si O O Si O O Hf Hf Hf Hf Hf O O O Hf Hf O Hf Hf O O O O O O Hf O O O O O O Hf Hf O Hf O O O O O O Hf O O O Hf O Hf O Hf Hf O O O O O Hf O Hf O O O O O Hf Hf O Hf Hf O O O O O O O O Na Tb Na Na Na O O Na O Tb O Na O O", "tags": "11110010100100000000010111100001010100101010001010110011000111111111001122212222211122112112121211111212111212122212112122121212122112212111212211111111111111", "positions_angstrom": [[7.586, 4.965, 8.765], [6.298, 3.489, 14.714], [3.135, 0.906, 10.613], [8.598, 9.545, 12.294], [0.617, 8.298, 5.573], [5.634, 7.336, 8.254], [7.011, 4.631, 11.478], [6.863, 6.361, 8.703], [9.87, 8.811, 11.642], [8.092, 10.269, 7.649], [0.619, 5.64, 5.709], [5.008, 8.058, 9.535], [3.835, 1.949, 5.083], [0.667, 4.243, 6.539], [4.625, 6.351, 7.428], [8.202, 0.136, 6.055], [4.425, 3.103, 7.324], [7.179, 9.641, 5.243], [0.771, 4.534, 8.137], [8.822, 2.155, 8.284], [4.677, 1.736, 8.163], [6.81, 4.154, 9.921], [8.435, 2.931, 6.917], [2.308, 8.552, 9.659], [6.322, 3.378, 12.181], [5.212, 6.936, 12.649], [3.387, 1.792, 13.594], [1.352, 7.004, 6.169], [7.817, 1.752, 5.932], [5.42, 7.312, 5.081], [9.778, 3.491, 6.217], [10.288, 9.301, 10.103], [3.579, 0.453, 5.726], [10.262, 1.154, 13.844], [2.006, 3.444, 6.106], [3.724, 8.489, 10.445], [9.753, 10.49, 5.575], [1.272, 7.04, 7.802], [3.904, 7.512, 11.734], [5.799, 8.831, 5.648], [2.587, 0.82, 14.632], [2.869, 7.014, 5.62], [4.043, 10.055, 10.83], [7.788, 0.97, 8.698], [6.238, 1.427, 8.487], [0.658, 9.84, 6.071], [9.041, 5.433, 9.215], [2.009, 0.063, 5.516], [0.634, 5.782, 10.435], [0.725, 9.852, 7.68], [7.912, 0.594, 10.195], [9.301, 7.284, 11.374], [3.978, 0.544, 7.304], [3.627, 3.347, 5.929], [9.538, 5.856, 10.709], [1.752, 0.553, 9.838], [5.976, 8.555, 7.241], [4.214, 4.76, 5.33], [7.401, 4.099, 7.44], [3.196, 3.364, 13.938], [0.695, 9.046, 12.537], [3.947, 1.935, 9.615], [8.908, 1.68, 14.533], [1.474, 5.788, 8.952], [6.302, 2.449, 13.5], [6.185, 6.004, 11.657], [1.116, 9.65, 9.266], [8.64, 4.829, 11.669], [4.566, 9.791, 5.165], [4.319, 6.324, 5.825], [2.841, 1.582, 12.039], [2.924, 5.628, 9.518], [6.725, 4.266, 21.082], [9.313, 2.512, 22.18], [4.062, 9.515, 22.173], [7.728, 4.071, 16.461], [9.315, 9.512, 22.178], [8.166, 0.766, 22.606], [5.316, 6.013, 20.597], [2.595, 6.014, 20.793], [1.479, 4.266, 21.084], [2.491, 7.561, 16.969], [3.992, 4.425, 18.666], [-0.005, 2.553, 18.512], [9.312, 6.011, 22.18], [5.356, 4.268, 22.557], [6.455, 7.719, 18.944], [8.442, 5.891, 16.3], [0.106, 7.767, 22.546], [1.155, 8.103, 18.436], [6.757, 2.256, 17.117], [1.479, 7.766, 21.077], [6.05, 8.192, 13.148], [8.165, 4.266, 22.608], [1.293, 2.694, 16.876], [0.106, 4.261, 22.554], [9.504, 8.735, 14.735], [3.869, 2.946, 16.591], [7.669, 0.333, 17.483], [2.61, 0.938, 16.954], [4.086, 0.954, 18.332], [6.728, 7.76, 21.078], [5.882, 5.133, 16.615], [2.592, 2.517, 20.797], [8.377, 0.593, 15.585], [1.2, 4.124, 19.054], [3.356, 5.764, 16.21], [0.068, 2.508, 20.598], [5.236, 2.658, 18.396], [7.846, 6.011, 20.786], [1.543, 8.097, 15.264], [5.313, 2.523, 20.597], [6.729, 0.765, 21.079], [2.592, 9.516, 20.785], [0.083, 9.801, 18.428], [5.355, 0.767, 22.545], [4.529, 4.532, 15.211], [5.019, 9.406, 18.332], [8.166, 7.758, 22.606], [0.799, -0.109, 16.516], [7.841, 2.517, 20.792], [2.916, 7.769, 22.604], [6.428, 0.579, 19.013], [4.063, 2.517, 22.183], [6.594, 4.3, 18.965], [1.476, 0.765, 21.079], [8.97, 9.03, 17.57], [2.915, 0.764, 22.604], [9.277, 0.924, 18.578], [0.064, 9.516, 20.593], [5.356, 7.766, 22.55], [0.74, 9.735, 14.501], [5.446, 5.994, 18.495], [2.915, 4.268, 22.614], [4.064, 6.016, 22.182], [2.345, 4.384, 17.478], [5.315, 9.511, 20.59], [6.235, 9.59, 16.755], [3.354, 9.505, 16.981], [4.04, 7.477, 18.285], [0.071, 6.01, 20.6], [1.429, 0.863, 18.843], [0.106, 0.76, 22.552], [7.838, 9.512, 20.796], [2.572, 5.62, 11.89], [9.91, 7.345, 16.387], [9.266, 5.657, 18.877], [9.359, 1.187, 11.635], [4.565, 4.359, 9.335], [4.565, 5.884, 13.662], [5.013, 1.459, 13.513], [6.683, 9.503, 11.028], [9.007, 3.185, 15.041], [7.545, 9.396, 14.239], [7.638, 1.512, 13.424], [0.864, 3.082, 14.701], [9.092, 3.684, 17.85], [1.067, 5.942, 17.058]]}, "notes_on_the_results": {"known_limit": "Where our DFT code holds a lanthanide's 4f shell in the core, it uses pslibrary's PAW files with an added f projector. That projector was set by agreement with VASP, so a repeat in VASP isn't wholly independent. "}, "run_times": ["melt and quench of 2 cells with the learned potential PET-MAD, 64 runs (158 atoms): 2,491 to 6,196 s each on 4 vCPUs (AMD EPYC, Intel Xeon).", "r²SCAN relaxation in our DFT code, 127 runs (158 atoms): 100 to 1,220 s each on 16 vCPUs (AMD EPYC, Intel Xeon).", "HSE06 single point in our DFT code, 4 runs (158 atoms): 748 to 918 s each on 16 vCPUs (Intel Xeon)."]}